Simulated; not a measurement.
{"formula": "Ba3Sr3As4P2", "space_group": "P-62m", "property": "spin–orbit splittings at the band edges", "method": {"name": "r²SCAN with spin–orbit coupling", "program": "dft", "known_error": "In our tests on 11 semiconductors with no atom heavier than tellurium, r²SCAN's split-off energies were typically 5% under the measured ones (in Carrier and Wei, arXiv:cond-mat/0403409), while its gaps are usually too narrow, and its spin splittings have had only one test against measurement (Sakano et al., arXiv:1205.3005)."}, "notes": ["The bands, and so the gap, were made self-consistent with spin–orbit coupling, with no atom moved."], "caution": "The crystal's structure or ground state is in some doubt; see the notes after the results.", "values": {"r²SCAN_gap_without_the_coupling_eV": 0.62, "r²SCAN_gap_with_the_coupling_eV": 0.55, "valence_top_at": "Γ", "conduction_bottom_at": "A", "valence_spin_splitting_meV": 0, "valence_spin_splitting_coefficient_α_eV_Å": 0.06, "conduction_spin_splitting_meV": 0, "conduction_spin_splitting_coefficient_α_eV_Å": "under 0.05"}, "structure": {"cell": {"a": 8.37, "c": 6.387}, "sites": [["Ba", "3f", 0.3568, 0, 0], ["Sr", "3g", 0.6979, 0, 0.5], ["As", "4h", "1/3", "2/3", 0.3048], ["P", "2e", 0, 0, 0.1809]], "relaxed_in": "r²SCAN+rVV10", "starting_structure": "a calculated one from the Open Quantum Materials Database"}, "ground_state": {"method": "r²SCAN+rVV10", "program": "dft", "energy_above_hull_meV_per_atom": 19, "magnetic_order": "none"}, "notes_on_the_results": {"notes": ["Without the coupling, neither edge is a threefold level that lies clear of the other bands, so no split-off energy is given.", "Spins at the valence edge: the band's two branches lie within 1 meV of each other. Near Γ they part by 2αk, with a linear coefficient α of 0.06 eV Å along [0 0 1] and next to nothing across it. The two branches carry next to no spin.", "Spins at the conduction edge: the band's two branches lie within 1 meV of each other. Near A they have no splitting that is linear in k, or one with a coefficient under 0.05 eV Å.", "The remaining notes are on the crystal's structure and ground state.", "At its size, the gap in r²SCAN+rVV10 is typically 20 to 40% too narrow, by our tests, and can be under half the real one."]}, "run_times": {"this_property": ["r²SCAN single point, 2 runs (12 atoms): 19 s (36 k-points) and 24 s (150 k-points) on 4 vCPUs (AMD EPYC).", "r²SCAN single point with band energies (12 atoms, 80 k-points, bands at 64 k-points): 19 s on 16 vCPUs (AMD EPYC).", "r²SCAN single point with band energies, 2 runs (12 atoms, 80 k-points): 19 s (bands at 6 k-points) and 22 s (bands at 13 k-points) on 4 vCPUs (AMD EPYC).", "r²SCAN+SOC single point with band energies (12 atoms, 80 k-points, with a search for the band edges over many further k-points): 56 s on 16 vCPUs (AMD EPYC).", "Together these used 26 vCPU-minutes."]}}